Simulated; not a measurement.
{"fragment": "CHCCH", "formula": "C3H2", "face": "CoSi₂(111)", "about": "Part of a network of reactions for the thermal atomic layer deposition of CoSi2 on itself. The slab was cut from the crystal at rev-vdW-DF2's lattice (a = 5.349 Å), and is 10.7 Å thick, with its lowest 50% of atoms held and Si outermost. In rev-vdW-DF2 it had the lowest surface energy of 18 endings of 9 low-index faces that aren't polar, each in its smallest cell, at chemical potentials midway between those of the film's equilibria with its two neighbouring solids. In rev-vdW-DF2's tests of this slab with Cl, CO and an adatom, a finer k-mesh than the energies' moved an energy of adsorption by up to 0.02 eV (1.6%), a wider cell (where the site was the same) by 0.01 eV (1.2%), and more held layers by 0.09 eV (7.5%), where the percentages are of those energies' mean size.", "method": "Plane-wave PAW DFT. rev-vdW-DF2 made the structures and vibrations, from starts that learned potentials proposed, and r²SCAN+rVV10, optB88-vdW and RPBE are single points on those structures. optB88-vdW is close kin to rev-vdW-DF2, so their agreement shows little, and RPBE has no dispersion, so it binds large fragments too weakly. A star marks what is adsorbed. Each fragment is alone in its cell on a clean face, where a film that grows is crowded and rough. Energies are electronic, with no zero-point energy unless they say so. The slab is Co36Si72, with its lowest 54 atoms held, in a cell of 1.12 nm² by 27.5 Å, with a dipole correction. Its k-mesh is 2×2 shifted for structures and 3×3 shifted for energies, which are extrapolated from a Gaussian smearing of 0.2 eV. Each energy had a search for lower electronic states. rev-vdW-DF2's also tested for a magnet, and the other methods have spin only where it found one. Free molecules and solids were relaxed in rev-vdW-DF2 too, in cells and meshes of their own, and each method has one cutoff for them and the slab. Atoms count as bonded within 1.22 times the sum of their covalent radii plus 0.1 Å, and hollows of different stacking aren't told apart. Wavenumbers are with the slab held still, so by the reduced mass the stretch of a bond to one of its atoms is too low, by up to about half where that atom is much the lighter.", "search": "The learned potential PET-MAD relaxed 112 starts, which were made by docking it at random sites. It then tried 64 changes to the lowest. Another learned potential relaxed 144 more starts. DFT relaxed 3 of the proposed structures.", "known_errors": ["Against 9 binding energies of H, O and small molecules on Ru, Rh and Ir, derived from measurements, the mean absolute error was 0.33 eV (29% of the mean size) in rev-vdW-DF2, 0.49 (43%) in r²SCAN+rVV10, 0.33 (29%) in optB88-vdW and 0.29 (25%) in RPBE. In rev-vdW-DF2, all of them were too strong. RPBE's error is mostly that of NH₃ and two alkanes, which it binds too weakly or not at all. In rev-vdW-DF2, 7 differences between them of over 0.2 eV (0.61 on average) were 25% off, and 100% had the right sign. So rev-vdW-DF2 missed our pass mark (0.2 eV and 25%, with differences under 50% off and 85% right in sign). Trends between faces are barely tested. No measured case had a halogen, a precursor or a large ligand, or was on Mo or a compound.", "A random 75 early fragments were searched again, about three times as hard and from another seed. In rev-vdW-DF2 that found a state over 0.1 eV lower (3% of a mean formation energy) in 6 of them, by at most 0.8 eV. The larger ones among them had had about 50 to 65 starts on PET-MAD, where later ones have 112."], "first_starts_that_became_something_else_on_PET-MAD": {"CHCHC*": 1, "cyclo[CCHCH]*": 1}, "formation_energy_eV": {"reaction": "3 CH4(g) → CHCCH* + 5 H2(g)", "rev-vdW-DF2": 4.24, "r²SCAN+rVV10": 4.46, "optB88-vdW": 4.26, "RPBE": 5.12, "range": "0.88 eV, 19% of their mean size (0.22 eV without RPBE)", "signs": "agree"}, "in_rev-vdW-DF2": {"bonded": "C to 1 Co and 1 Si (×2); C to 1 Si", "bonds_to_the_slab_Å": {"C1–Si(s)": [1.88], "C1–Co(s)": [2.11], "C3–Co(s)": [2.15], "C3–Si(s)": [2.31], "C4–Si(s)": [1.85]}, "own_bonds_Å": {"C1–H2": 1.1, "C1–C3": 1.36, "C3–C4": 1.32, "C4–H5": 1.09}, "bader_charge_e": -1.44, "bader_charges_e": {"C1": -0.68, "H2": 0.08, "C3": -0.36, "C4": -0.57, "H5": 0.09}, "work_function_eV": {"clean": 5.15, "with_it": 4.77}, "d_band_centre_of_the_bonded_atoms_when_clean_eV": -1.26, "largest_move_of_a_slab_atom_Å": 0.2, "poses_and_their_eV_above_it_on_the_structures_mesh": [["C to 1 Co and 1 Si (×2); C to 1 Si", 0.0], ["C to 1 Co and 1 Si (×3)", 0.12], ["C to 1 Co and 1 Si (×3)", 0.14]], "structure_Å": "C1 0.00 0.00 1.36; H2 -0.40 0.88 1.88; C3 1.28 -0.43 1.52; C4 2.44 -1.00 1.80; H5 2.74 -1.54 2.70; Co(s) 0.97 0.29 -0.49; Si(s) -1.06 -0.87 0.08; Si(s) 2.99 -0.87 0.03"}, "run_times": ["a search for a fragment's poses with the learned potential PET-MAD (113 atoms): 837 s on 16 vCPUs (AMD EPYC).", "relaxations with a learned potential, and not DFT (113 atoms): 10 s on one shared H100.", "rev-vdW-DF2 relaxation of a slab, 4 runs (108 to 113 atoms): 32 to 258 s each on 16 vCPUs (AMD EPYC).", "rev-vdW-DF2 single point on a slab, with a search for lower electronic states, 3 runs (108 to 113 atoms): 19 to 496 s each on 16 vCPUs (AMD EPYC).", "r²SCAN+rVV10 single point on a slab, with a search for lower electronic states, 2 runs (108 to 113 atoms): 115 to 229 s each on 16 vCPUs (AMD EPYC).", "optB88-vdW single point on a slab, with a search for lower electronic states, 2 runs (108 to 113 atoms): 45 to 99 s each on 16 vCPUs (AMD EPYC).", "RPBE single point on a slab, with a search for lower electronic states, 2 runs (108 to 113 atoms): 34 to 51 s each on 16 vCPUs (AMD EPYC).", "rev-vdW-DF2 force constants of an adsorbate by finite differences in the DFT code (113 atoms): 809 s on 16 vCPUs (AMD EPYC)."]}